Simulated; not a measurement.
{"formula": "Ti2SnC", "space_group": "P6_3/mmc", "property": "relaxed structure and ground state", "method": {"name": "vdW-DF-cx", "program": "VASP 6.6.1", "in_general": "The crystal is relaxed with density functional theory in VASP, a plane-wave PAW code, using vdW-DF-cx, a nonlocal van der Waals functional, with spin. DFT starts from a learned potential's guess (PET-MAD or PET-OMat) where that lies near the starting structure, and from the starting structure too where the guess goes far. A few collinear magnetic orders are tried wherever a moment survives, and the relaxation keeps the starting symmetry unless such an order lowers it. All this is at 0 K, for perfectly ordered crystals, without zero-point energy, spin–orbit coupling or a Hubbard U. VASP gives the energies, forces and stresses, and our own optimiser moves the atoms and the cell, with the stress corrected for the finite cutoff."}, "values": {"volume_Å3_per_atom": 14.62, "density_g_per_cm3": 6.43, "formation_energy_eV_per_atom": -0.822, "band_gap_eV": 0.0, "magnetic_order": "none"}, "structure": {"cell": {"a": 3.147, "c": 13.634}, "sites": [["Ti", "4f", "1/3", "2/3", 0.5813], ["Sn", "2c", "1/3", "2/3", 0.25], ["C", "2a", 0, 0, 0]], "relaxed_in": "vdW-DF-cx", "starting_structure": "a calculated one from the Materials Project", "before_relaxation": {"space_group": "P6_3/mmc", "cell": {"a": 3.17, "c": 13.695}, "sites": [["Ti", "4f", "1/3", "2/3", 0.5813], ["Sn", "2c", "1/3", "2/3", 0.25], ["C", "2a", 0, 0, 0]]}}, "notes_on_the_results": {"notes": ["Relaxed Ti₂SnC: space group P6_3/mmc, 8 atoms in the primitive cell, 14.62 Å³ per atom, 6.43 g/cm³", "Neighbours: Ti has 3 C at 2.13 Å, 9 Ti (3 at 2.87 and 6 at 3.15 Å) and 3 Sn at 2.93 Å. Sn has 6 Ti at 2.93 Å and 6 Sn at 3.15 Å [anticuboctahedron]. C has 6 Ti at 2.13 Å [CTi₆ octahedron, angles 85 to 95°].", "Formation energy: −0.822 eV per atom, from ω-Ti (space group P6/mmm; vdW-DF-cx puts this form 14 meV per atom lower than hcp Ti), white Sn (space group I4_1/amd; vdW-DF-cx puts this form 56 meV per atom lower than grey Sn) and graphite (space group P6_3/mmc).", "Magnetism: no moments. No lower state came from starting with parallel spins.", "Band gap (vdW-DF-cx): none, so it is a metal. The density of states at the Fermi level, averaged over about 0.1 eV, is 0.43 per eV per atom."]}, "run_times": {"this_calculation": ["VASP, vdW-DF-cx single point, 4 runs (8 atoms): from 46 s (72 k-points, spin-polarised, light settings) to 1.7 min (507 k-points) on 16 vCPUs (AMD EPYC), summing to 4.6 min.", "The learned potential PET-OMat, finite-difference Hessian to precondition DFT's relaxation, 2 runs (8 atoms): 15 to 16 s each on 4 vCPUs (AMD EPYC).", "VASP, vdW-DF-cx relaxation, 2 runs (8 atoms): 3.0 min (300 k-points, 4 steps) and 4.4 min (507 k-points, 3 steps) on 16 vCPUs (Intel Xeon).", "VASP, vdW-DF-cx single point with band energies (8 atoms, 441 k-points, bands at 114 k-points): 2.6 min on 16 vCPUs (AMD EPYC).", "Together these used 3.9 vCPU-hours."]}}